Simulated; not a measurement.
{"material": "amorphous Si₇₅Al₁₆B₉ oxynitride with 55% N", "nominal_atomic_percent": {"Al": 6.48, "B": 3.64, "N": 32.74, "O": 26.79, "Si": 30.36}, "how_its_cells_were_made": "The learned potential PET-MAD-S 1.6 cooled 6 melts of about 100 atoms (starting temperature 3700 to 4300 K) at 100 to 120 K/ps, with its pressure corrected to DFT's, to 45% of their starting temperature, and then to 300 K in a few ps. VASP, in r²SCAN+rVV10 without spin, then relaxed each glass's atoms and volume at 0 K. Springs kept the hot anions from pairing. So fast a quench leaves more disorder than a real glass has, and the composition may really crystallise or unmix.", "cell": "Number 1 of 6. One cell's values scatter about the glass's.", "atoms_in_the_cell": {"Al": 6, "B": 4, "N": 32, "O": 27, "Si": 30}, "structure": {"method": "A learned potential's quench, last relaxed in r²SCAN+rVV10 by our DFT code.", "cubic_cell_side_angstrom": 10.442, "positions_angstrom": {"Al": [[8.13, 6.01, 4.01], [4.36, 2.78, 8.27], [7.05, 9.83, 1.37], [10.12, 5.36, 5.62], [4.0, 4.09, 0.32], [6.66, 4.15, 9.99]], "B": [[5.55, 0.99, 7.2], [6.76, 1.34, 9.57], [3.5, 7.77, 2.24], [8.21, 2.26, 0.79]], "N": [[3.14, 8.83, 3.08], [5.72, 2.86, 3.76], [3.9, 0.32, 1.19], [5.66, 9.31, 2.44], [0.17, 9.51, 0.23], [10.35, 1.98, 3.58], [7.45, 2.53, 10.1], [3.4, 6.6, 5.76], [3.31, 4.16, 4.33], [7.49, 7.67, 3.59], [1.42, 1.56, 1.01], [1.38, 7.4, 9.14], [3.46, 4.11, 7.17], [9.5, 1.76, 1.01], [5.79, 1.45, 8.5], [2.16, 2.0, 5.57], [6.4, 0.63, 6.02], [3.2, 7.84, 0.76], [0.28, 9.22, 7.85], [2.78, 9.62, 5.86], [0.22, 6.64, 1.27], [4.47, 6.69, 2.92], [9.16, 6.89, 8.75], [5.87, 5.91, 6.76], [8.31, 5.31, 5.67], [2.48, 5.18, 0.23], [10.11, 8.4, 2.93], [4.93, 8.45, 7.19], [8.27, 10.35, 2.65], [0.72, 3.92, 5.71], [3.86, 1.03, 3.91], [3.96, 6.58, 8.72]], "O": [[5.35, 8.15, 4.95], [8.3, 8.21, 0.69], [8.07, 2.01, 4.57], [0.09, 1.13, 8.97], [8.42, 0.09, 7.65], [7.42, 4.96, 2.88], [7.04, 0.21, 10.32], [5.1, 4.19, 9.25], [9.92, 5.95, 3.91], [7.48, 8.36, 6.61], [6.52, 7.46, 9.22], [4.25, 1.4, 6.78], [0.54, 4.06, 1.82], [4.89, 9.19, 9.73], [6.48, 3.3, 6.31], [3.56, 2.91, 1.91], [2.49, 9.98, 9.51], [7.85, 5.56, 10.34], [7.91, 4.43, 8.18], [7.73, 2.54, 2.12], [0.33, 6.64, 6.59], [10.32, 4.6, 9.77], [5.71, 4.09, 1.19], [3.45, 2.51, 9.91], [8.79, 9.73, 5.09], [10.21, 1.26, 6.32], [1.91, 6.35, 3.45]], "Si": [[0.16, 0.8, 0.12], [0.15, 7.49, 7.89], [7.15, 4.76, 6.67], [1.17, 9.08, 9.31], [5.77, 7.87, 3.33], [9.99, 8.27, 1.21], [10.03, 0.32, 7.62], [3.06, 1.7, 0.83], [0.36, 2.46, 1.99], [8.73, 1.44, 3.21], [6.58, 2.15, 5.16], [5.02, 7.93, 8.76], [4.1, 5.71, 7.16], [0.46, 6.85, 2.99], [6.11, 7.58, 6.36], [0.51, 2.26, 5.26], [0.82, 5.14, 0.62], [4.0, 2.74, 3.56], [3.37, 5.93, 4.11], [3.59, 9.43, 0.18], [3.75, 8.33, 5.89], [6.55, 3.71, 2.56], [9.01, 5.23, 9.1], [3.24, 0.71, 5.53], [2.75, 6.7, 9.94], [8.64, 8.99, 3.64], [4.12, 10.12, 2.8], [7.92, 7.23, 9.86], [7.72, 9.97, 6.3], [2.45, 3.68, 5.83]]}}, "density": {"method": "The volume that VASP's r²SCAN+rVV10 gave after the learned potential's quench.", "known_error": "It was 4% from the measured density (root mean square) in 45 oxide glasses and dense films.", "g_per_cm3": 2.81}, "thermal_conductivity": {"method": "Calculated by the harmonic theory of Allen and Feldman, in r²SCAN+rVV10 without spin, by our plane-wave PAW DFT code. That relaxed the cell's atoms again at its volume, to 0.003 eV/Å, and found its force constants by perturbation theory, at 500 eV and Γ. They were interpolated to 4×4×4 wavevectors, with the long-ranged forces of the Born charges. A mode's diffusivity sums its couplings to the others by the heat flux, and we gave that sum's delta function a Gaussian's standard deviation of 1.8 meV, which is four spacings of the lower half of the modes. The modes have Bose–Einstein statistics, and the structure is frozen at every temperature. Anharmonicity, the long free paths of sound waves, any electrons' heat and a film's interfaces are left out.", "known_error": "It usually reads low, and it failed its check on films. For about 55 bulk oxide glasses at room temperature, it gave a median 0.8 of the measured value, and 0.65 to 1.1 for eight in ten. About a quarter of those were measured as diffusivities, which we multiplied by our own heat capacities. For 19 oxide and nitride films the median was 0.8 too, but that range was 0.5 to 1.6, and it predicted the changes between one laboratory's films no better than assuming none. In–Zn and In–Ga–Zn oxides read 0.45 to 0.75, and no oxide of Hf or Zr could be checked. Other temperatures are nearly unchecked, and the cold values can be much lower still, as Si₃N₄'s was at 100 K.", "cautions": ["Some of these results are doubtful; see the notes after them."], "at_300_k_w_per_m_k": 1.25, "along_x_y_and_z_at_300_k_w_per_m_k": [1.22, 1.25, 1.26], "by_temperature_w_per_m_k": {"100 K": 0.482, "150 K": 0.761, "200 K": 0.971, "250 K": 1.13, "300 K": 1.25, "400 K": 1.41, "500 K": 1.5, "600 K": 1.57}, "notes_on_the_results": {"cautions": ["In this cell, halving or doubling the Gaussian changes the value at 100 K by 11%."]}}, "dielectric_response": {"method": "Perturbation theory in r²SCAN+rVV10 by our DFT code, on a shifted 2×2×2 mesh, with the ions' part from the harmonic modes at Γ. One soft mode can dominate that part in a cell.", "known_error": "These weren't themselves checked against measurements. In 356 oxide cells both constants were a median 2% above those of a method in VASP, whose static constant erred by about 25% against measured oxides. That one was 1.6 to 1.8 times too high for five of nine films with much La or Zr, and only 0.4 to 0.6 of the four highest measured constants, those of Nb₂O₅, SrTa₂O₆, LaLuO₃ and a bismuth borate.", "electronic_dielectric_constant": 3.29, "static_dielectric_constant": 7.11, "mean_born_charges_e": {"Al": 2.88, "B": 2.16, "N": -2.22, "O": -1.92, "Si": 3.23}}, "run_times": ["r²SCAN+rVV10 relaxation, perturbation theory with a field and Allen–Feldman sums in our DFT code (99 atoms): 325 s on 16 vCPUs (AMD EPYC)."]}